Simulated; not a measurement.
{"formula": "CaMg3Br8", "space_group": "R-3m", "property": "refractive index and optical absorption", "method": {"name": "r²SCAN+rVV10 by independent particles, moved to HSE06's gap, without excitons, local fields, phonons or spin–orbit coupling", "program": "dft", "known_error": "In our tests on 54 crystals with direct gaps over 1.2 eV, it missed the refractive index measured below the gap by 3% on average, while Abbe numbers were about a quarter too high, and absorption near the edge was often only half the measured."}, "notes": ["Local fields would lower the index and the absorption most for light polarised perpendicular to its layers. In our tests on four layered semiconductors, that index less the one within the layers was 0.2 to 0.6 too high, so a large birefringence may be half the real one, and a small one many times too small or of the wrong sign.", "The onsets rest on HSE06's gap, which is too narrow in such halides, and leave out excitons, which lower a real edge and so take back part of that error. In our tests on five, that gap lay from 1.5 eV under the measured edge of absorption to 0.3 above it.", "The remaining notes are on the crystal's structure and ground state.", "The gap of a halide in r²SCAN+rVV10 is typically 25 to 35% too narrow, by our tests."], "caution": "Some of these results are doubtful; see the notes after them.", "values": {"refractive_index_at_long_wavelengths": 1.83, "electronic_permittivity": 3.33, "refractive_index_at_589_nm": 1.86, "refractive_index_at_589_nm_by_polarisation": {"across c": 1.87, "along c": 1.84}, "birefringence_at_long_wavelengths": 0.027, "birefringence_at_589_nm": 0.03, "abbe_number": 36, "onset_of_direct_absorption_at_1_per_μm_eV": 5.5, "onset_above_band_gap_eV": 0.13, "onset_of_direct_absorption_at_10_per_μm_eV": 6.35, "direct_absorption_at_589_nm_per_μm": 0, "efficiency_of_an_ideal_solar_cell_0.5_μm_thick_by_direct_absorption_percent": 0.0}, "structure": {"cell": {"a": 7.862, "c": 18.855}, "sites": [["Ca", "3a", 0, 0, 0], ["Mg", "9e", 0.5, 0, 0], ["Br", "6c", 0, 0, 0.2542], ["Br", "18h", 0.1575, 0.8425, 0.5859]], "relaxed_in": "r²SCAN+rVV10", "starting_structure": "a calculated one from the Alexandria database"}, "ground_state": {"method": "r²SCAN+rVV10", "program": "dft", "energy_above_hull_meV_per_atom": 16, "magnetic_order": "none"}, "notes_on_the_results": {"notes": ["Every transition is moved up by 0.48 eV, which makes the least direct gap 5.37 eV, as in HSE06. That is also its band gap.", "The transition across r²SCAN+rVV10's least direct gap, at Γ, is allowed: its Kane energy 2|p|²/m is 3.01 eV, as a mean over polarisations (0.00 across c and 9.0 along c).", "Some polarisation reaches 1 per μm at 5.39 eV, and at 5.59 eV all of them do, a spread of 0.19 eV. By axis, it is first reached at 5.59 eV across c and 5.39 eV along c.", "Up to 12 eV, the mean ε₂, smoothed by 0.1 eV, has a peak of 6.6 at 8.8 eV.", "Spin–orbit coupling, which is left out, narrows the least direct gap by 0.14 eV, and may move the onsets by as much.", "The remaining notes are on the crystal's structure and ground state.", "The crystal's relaxation began in space group C2/m with 12 atoms in the primitive cell, and ended within 0.03 Å of the higher symmetry of space group R-3m."]}, "run_times": {"this_property": ["HSE06 single point with band energies (12 atoms, 16 k-points, bands at 2 k-points): 16 s on 16 vCPUs (Intel Xeon).", "r²SCAN+rVV10 single point with independent-particle optics (12 atoms, 4×4×4 k-mesh, 113 bands, k·p interpolation between the k-points): 64 s on 4 vCPUs (Intel Xeon).", "r²SCAN+rVV10 single point with independent-particle optics (12 atoms, 4×4×4 k-mesh, 1 k-point for the optics, 39 empty bands): 24 s on 4 vCPUs (Intel Xeon).", "Together these used 10 vCPU-minutes."]}}